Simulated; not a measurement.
{"formula": "NiC2N4H2", "space_group": "Pnnm", "property": "orbital make-up of the electronic states", "method": {"name": "r²SCAN, with Löwdin's projections of the states", "program": "our DFT code", "known_error": "In our tests on 61 crystals, our DFT code and VASP agreed within 0.05 eV on a centre and 1 point on a share nine times in ten, but another choice of orbitals often changes a share by 10 to 60% of itself, and typically moves a centre by 0.1 eV, or by 0.3 for an early metal's d and 0.7 for a metal's p."}, "notes": ["Our DFT code projects the states on free atoms' orbitals, made orthogonal by Löwdin's method, and our own script averages over energy, so counts and shares are approximate.", "A shell's centre is the mean energy of the middle 80% of its filled states, over all its element's atoms, and its marks are the means around their 10% and 90% points. Its count includes its share of the bonds, so a formally empty shell has one too.", "What a shell has below the lowest energy that is counted, as in the 2s bands of N, O and F, is left out, so its count can be short.", "Energies are from the valence-band top, and states are counted down to −12 eV. A shell may have gaps between its marks, so its centre is a mean and needn't be a level. Weight in a distant band can pull a mark far out, and the centre too.", "The shares of the highest filled and the lowest empty state are means over any states that are degenerate with them. Those within 0.3 eV can differ, since a flatter band nearby can outweigh that state.", "The rest of the states lies in shells that aren't named, such as most elements' outer s, or in no orbital, as between the atoms. Most metals' empty p shells aren't projected on, so their neighbours' counts and shares take in part of that weight.", "The remaining notes are on the crystal's structure and ground state.", "r²SCAN can choose the wrong magnetic order, or give one to a crystal that really has none."], "caution": "The crystal's structure or ground state is in some doubt; see the notes after the results.", "values": {"filled_shells": {"Ni 3d": {"electrons_per_atom": 8.3, "centre_eV": -2.05, "lower_mark_eV": -5.0, "upper_mark_eV": -0.9}, "C 2p": {"electrons_per_atom": 2.0, "centre_eV": -5.47, "lower_mark_eV": -8.3, "upper_mark_eV": -2.8}, "N 2p": {"electrons_per_atom": 4.0, "centre_eV": -5.0, "lower_mark_eV": -9.2, "upper_mark_eV": -1.4}, "H 1s": {"electrons_per_atom": 0.5, "centre_eV": -8.97, "lower_mark_eV": -9.9, "upper_mark_eV": -3.8}}, "shares_within_0.3_eV_of_the_valence_band_top_percent": {"N 2p": 75, "Ni 3d": 23, "the rest": 1}, "shares_within_0.3_eV_of_the_conduction_band_bottom_percent": {"Ni 3d": 74, "N 2p": 17, "C 2p": 5, "the rest": 5}, "shares_of_the_highest_filled_state_percent": {"N 2p": 77, "Ni 3d": 22, "the rest": 1}, "shares_of_the_lowest_empty_state_percent": {"Ni 3d": 74, "N 2p": 15, "C 2p": 5, "the rest": 6}, "other_spins_edge_below_the_valence_band_top_eV": 0.47, "other_spins_edge_above_the_conduction_band_bottom_eV": 1.75, "top_and_bottom_have_opposite_spins": true}, "structure": {"cell": {"a": 6.504, "b": 8.609, "c": 3.238}, "sites": [["Ni", "2a", 0, 0, 0], ["C", "4g", 0.174, 0.3418, 0], ["N", "4g", 0.0847, 0.224, 0], ["N", "4g", 0.2844, 0.4675, 0], ["H", "4g", 0.1971, 0.5656, 0]], "relaxed_in": "r²SCAN", "starting_structure": "a measured one from the Crystallography Open Database"}, "ground_state": {"method": "r²SCAN", "program": "our DFT code", "energy_above_hull_meV_per_atom": 148, "magnetic_order": "ferromagnetic"}, "notes_on_the_results": {"notes": ["The remaining notes are on the crystal's structure and ground state.", "Without a U, the gap in r²SCAN of a compound with moments on an open d shell can be several times too narrow."]}, "run_times": {"this_property": ["Our DFT code, r²SCAN single point with density of states (18 atoms, 96 k-points, 1,071-point k-mesh for the density of states, spin-polarised): 31 s on 16 vCPUs (AMD EPYC)."]}}